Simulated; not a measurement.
{"formula": "Bi2Mo3O12", "space_group": "P2_1/c", "property": "point defect", "of": {"defect": "Mn on Mo's site", "site": ["Mo", "4e", 0.2601, 0.1321, 0.8006]}, "method": {"name": "r²SCAN supercell at one k-point, searched from several starting structures in PBEsol, relaxed in VASP, given its energies by single points in our DFT code, corrected for its size, and set against HSE06's band edges", "program": "VASP 6.6.1 for the supercells' structures, with our DFT code for their energies, our DFT code for the band edges and the permittivity, and pydefect 0.10.1 for the correction", "known_error": "Twenty-nine levels of Ti to Cu, nearly all in tetrahedral semiconductors, were 0.2 eV from measured ones on average, but both in gaps of over 3.5 eV were 0.8 too high; formation energies were 0.5 eV off for Schottky and Frenkel pairs, nearly all in halides, and a like calculation of neutral oxygen vacancies was 0.8 eV off. All those tests but the oxygen vacancies' had VASP's energies for the supercells, and not our DFT code's. The cells weren't relaxed again in our DFT code, which would usually change the energies only slightly. A capture's relaxation and emission peak are more sensitive to that."}, "notes": ["Where Mn has a partly filled d or f shell, its levels are less sure, since r²SCAN misplaces such a shell.", "The remaining notes are on the crystal's structure and ground state.", "With spin–orbit coupling a gap in r²SCAN is usually too narrow, so it needn't be nearer the real one than the gap without."], "caution": "Some of these results are doubtful; see the notes after them.", "values": {"host_band_gap_eV": 3.68, "stable_charges": [1, 0, -1, -2, -3], "transition_levels": [{"charges": "+1/0", "above_valence_band_eV": 1.27, "below_conduction_band_eV": 2.42}, {"charges": "0/-1", "above_valence_band_eV": 1.62, "below_conduction_band_eV": 2.06}, {"charges": "-1/-2", "above_valence_band_eV": 2.5, "below_conduction_band_eV": 1.18}, {"charges": "-2/-3", "above_valence_band_eV": 2.66, "below_conduction_band_eV": 1.03}], "formation_energy_with_fermi_level_at_valence_band_top_eV": {"+1": 1.16, "0": 2.43, "-1": 4.05, "-2": 6.55, "-3": 9.21}, "formation_energy_with_fermi_level_in_mid_gap_eV": 2.21, "growth_for_these_energies": {"favours_the_defect": "most", "chemical_potentials_from_elements_at_0_K_eV": {"Mn": -3.83, "Mo": -5.02}, "in_equilibrium_with": ["O₂ gas at 1000 K and 1 bar", "solid Bi₂Mo₂O₉ from the Materials Project", "solid MnO₂ from the Materials Project"]}, "unpaired_electrons": {"+1": 0, "0": 1, "-1": 2, "-2": 3, "-3": 4}, "capture_of_a_carrier": {"charge_before": 0, "captures": "electron", "zero_phonon_line_eV": 2.06, "relaxation_energy_eV": 0.89, "mean_phonon_energy_meV": 70, "huang_rhys_factor": null, "classical_barrier_to_nonradiative_capture_eV": 0.38, "emission_peak_if_radiative_eV": 1.17, "emission_width_at_300_K_eV": 0.63}}, "structure": {"cell": {"a": 7.709, "b": 11.463, "c": 11.951, "beta": 114.61}, "sites": [["Bi", "4e", 0.09, 0.1294, 0.4181], ["Bi", "4e", 0.2634, 0.6329, 0.7562], ["Mo", "4e", 0.0435, 0.6139, 0.4191], ["Mo", "4e", 0.2601, 0.1321, 0.8006], ["Mo", "4e", 0.4241, 0.6501, 0.1073], ["O", "4e", 0.0444, 0.2087, 0.8007], ["O", "4e", 0.0606, 0.0542, 0.2394], ["O", "4e", 0.1276, 0.2108, 0.0783], ["O", "4e", 0.1345, 0.5493, 0.5777], ["O", "4e", 0.1564, 0.0584, 0.6603], ["O", "4e", 0.2219, 0.6962, 0.1489], ["O", "4e", 0.2319, 0.7043, 0.4328], ["O", "4e", 0.2962, 0.5606, 0.9791], ["O", "4e", 0.3035, 0.0289, 0.9111], ["O", "4e", 0.3754, 0.2069, 0.4284], ["O", "4e", 0.4568, 0.0503, 0.2799], ["O", "4e", 0.4881, 0.185, 0.7973]], "relaxed_in": "r²SCAN", "starting_structure": "a calculated one from the Materials Project"}, "ground_state": {"method": "r²SCAN", "program": "our DFT code", "energy_above_hull_meV_per_atom": 0, "magnetic_order": "none"}, "notes_on_the_results": {"notes": ["Charges from +1 to −3 were calculated, in a supercell of 136 atoms whose images lie 12.0 Å apart. There, at one mean-value k-point, away from Γ, VASP relaxed 27 defect structures with PBEsol, and then, with r²SCAN, the best at each charge that the defect held. A relaxation stops, often at its first step in the second functional, once it is predicted to gain under 4 meV more in the first or 8 meV in the second, and that gain is counted. One that runs out of steps may have up to 50 meV left. The size correction (after Kumagai and Oba) uses a static permittivity of 18 to 37 by axis. Of three sites it is on the one that is lowest at a charge of +1, by 0.59 and 0.72 eV in PBEsol. Its other charges were started only there, and on another site its levels may differ.", "Aligned by the mean electrostatic potential, HSE06's valence-band top lies 0.47 eV below r²SCAN's, and its conduction-band bottom 0.30 eV above r²SCAN's, whose gap is 2.91 eV with the supercell's settings. These values leave out spin–orbit coupling, which narrows the ground state's gap by 0.17 eV. Unless it is said below, a deep level stays put while those edges move, so its depth changes by that edge's shift.", "The formation energies and levels are from single points in our DFT code with r²SCAN, at the same k-point, on the structures that VASP relaxed: the perfect cell's and the defect's at charges of +1, 0, −1, −2 and −3. The elements' energies are our DFT code's too, as the chemical potentials are. The structures, the spins, the orbitals that decide which states count and the relaxation that follows a capture are VASP's. So are r²SCAN's own gap and band edges above, and the energy by which the perfect crystal traps a carrier, which therefore compares only roughly with the energies here.", "At a charge of +1, it has 4 O at 1.58 to 1.64 Å, where Mo had 4 O at 1.70 to 1.88 Å. At a charge of 0, with one unpaired electron and 84% of the atoms' spin on one Mn, it has 4 O at 1.59 to 1.72 Å, where Mo had 4 O at 1.70 to 1.88 Å. At a charge of −1, with two unpaired electrons and 89% of the atoms' spin on one Mn, it has 4 O at 1.62 to 1.79 Å, where Mo had 4 O at 1.70 to 1.88 Å. At a charge of −2, with three unpaired electrons and 91% of the atoms' spin on one Mn, it has 4 O at 1.66 to 1.96 Å, where Mo had 4 O at 1.70 to 1.88 Å, and lies 0.3 Å off the site. At a charge of −3, with four unpaired electrons and 91% of the atoms' spin on one Mn, it has 4 O at 1.74 to 1.99 Å, where Mo had 4 O at 1.70 to 1.88 Å, and lies 0.3 Å off the site.", "At a charge of 0 the defect can capture an electron from the conduction-band bottom, which frees 2.06 eV. The atoms then move, by 4.0 amu^½ Å in mass-weighted distance, and give 0.89 eV to phonons, so the emission peaks at 1.17 eV. Of that relaxation, 0.26 eV is the correction for the cell's size, mostly for the ions' polarisation beyond it. The motion and its forces are only those within the cell. By the forces that set off that motion, the phonons' mean energy is 70 meV, and so the Huang–Rhys factor is 13. That makes the band 0.59 eV wide at half its height in the cold, and 0.63 eV at 300 K. The two states' parabolas cross 0.38 eV up, which is the classical barrier to capture without light. Any error in HSE06's gap passes into these energies. Stiff modes rule the phonons' mean energy, and far softer ones the atoms' motion, so that Huang–Rhys factor can't be trusted. This isn't the light of a transition within Mn's own d or f shells, which wasn't calculated. The electron is taken from its band's edge, though by this method it first traps itself in this crystal, by 0.56 eV, which would lower the zero-phonon line by as much. In our tests in GaN, this method's emission peaks were 0.15 to 0.9 eV too low.", "O₂ is taken as no richer than at 1000 K and 1 bar, and all else is at 0 K. With the Fermi level less than 0.61 eV below the conduction-band bottom its energy is below zero, so it would form until it had pushed the Fermi level back.", "The charge −2 is stable by only 0.08 eV, which is within this method's error, so it may not be stable at all. Only the nearest neighbours are listed, so longer bonds may be left out. In such a compound of Bi and Mo, HSE06's gap may be too wide as well as too narrow, and the levels' depths err with it. The edges' error also passes into the formation energies of charged states, and of those with a shallow or localised carrier.", "Another form of this crystal is 1 meV per atom lower, so this one may be unstable to a distortion that this supercell can't hold.", "The remaining notes are on the crystal's structure and ground state.", "The ground state's band edges weren't searched for again with spin–orbit coupling, so its gap with that may be too wide.", "Without spin–orbit coupling, a wide gap in r²SCAN of an oxide of Bi is typically within about 10% of the measured edge of absorption."]}, "run_times": {"this_property": ["Our DFT code, r²SCAN single point (68 atoms, 12 k-points): 19 s on 16 vCPUs (AMD EPYC).", "Our DFT code, r²SCAN single point, 6 runs (136 atoms, 1 k-point): from 94 s to 6.4 min (spin-polarised, charged cell) on 4 vCPUs (Intel Xeon), summing to 20 min.", "Our DFT code, HSE06 single point with band energies (68 atoms, 6 k-points, bands at 3 k-points): 7.0 min on 32 vCPUs (AMD EPYC).", "Our DFT code, r²SCAN single point with band energies (68 atoms, 24 k-points, bands at 4 k-points): 31 s on 16 vCPUs (AMD EPYC).", "Our DFT code, r²SCAN DFPT Γ-point phonons, permittivity and Born charges with their ground state (68 atoms, 20 k-points, further k-points of its own for the field's response): 13 min on 16 vCPUs (AMD EPYC).", "pydefect, finite-size charge corrections, 29 runs: 2 to 4 s each on 4 vCPUs, summing to 78 s.", "Its runs, timed or not, include those on the perfect crystal, and any on an element, but not those behind its hull of competing phases."]}}